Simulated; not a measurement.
{"formula": "C6H5AlO6P2", "space_group": "P2_1/c", "property": "band gap", "method": {"name": "HSE06, without phonons or spin–orbit coupling, but for the values that name the coupling", "program": "dft", "known_error": "In our tests on crystals other than halides to which it gave 4 to 6 eV, HSE06 missed 14 measured band gaps by 0.4 eV on average, nearly always too narrow, and 28 edges of absorption by as much, either way."}, "structure": {"cell": {"a": 9.838, "b": 8.684, "c": 9.923, "beta": 105.18}, "sites": [["Al", "4e", 0.0183, 0.0926, 0.3222], ["H", "4e", 0.1726, 0.7171, 0.5818], ["H", "4e", 0.295, 0.1112, 0.9843], ["H", "4e", 0.3737, 0.5062, 0.2532], ["H", "4e", 0.3769, 0.0089, 0.2564], ["H", "4e", 0.4568, 0.6167, 0.5275], ["C", "4e", 0.3206, 0.1951, 0.6247], ["C", "4e", 0.3674, 0.1968, 0.0428], ["C", "4e", 0.4123, 0.0814, 0.6948], ["C", "4e", 0.3999, 0.6912, 0.8885], ["C", "4e", 0.4482, 0.5795, 0.8112], ["C", "4e", 0.4936, 0.6992, 0.4635], ["P", "4e", 0.1399, 0.2016, 0.6283], ["P", "4e", 0.2181, 0.7007, 0.8873], ["O", "4e", 0.0516, 0.2069, 0.4769], ["O", "4e", 0.1095, 0.0605, 0.7072], ["O", "4e", 0.1151, 0.1496, 0.2009], ["O", "4e", 0.1365, 0.7282, 0.2494], ["O", "4e", 0.1636, 0.5434, 0.9115], ["O", "4e", 0.2176, 0.684, 0.5092]], "relaxed_in": "r²SCAN+rVV10", "starting_structure": "a measured one from the Crystallography Open Database"}, "values": {"band_gap_eV": 4.98, "gap_type": "direct", "valence_top_at": "Γ", "conduction_bottom_at": "Γ", "least_direct_gap_eV": 4.98, "band_gap_with_spin_orbit_eV": 4.98}, "ground_state": {"method": "r²SCAN+rVV10", "program": "dft", "energy_above_hull_meV_per_atom": 106, "band_gap_eV": 4.24, "magnetic_order": "none"}, "notes_on_the_results": {"notes": ["Spin–orbit coupling doesn't change the gap in r²SCAN on this structure, and so is taken not to change HSE06's."]}, "run_times": {"this_property": ["HSE06 single point with band energies (80 atoms, 8 k-points, bands at 4 k-points): 42 s on 32 vCPUs (AMD EPYC).", "r²SCAN single point, 2 runs (80 atoms): 11 s (18 k-points) and 20 s (54 k-points) on 16 vCPUs (AMD EPYC).", "r²SCAN single point with band energies, 2 runs (80 atoms, 18 k-points): 12 s (bands at 5 k-points) and 41 s (bands at 59 k-points) on 16 vCPUs (AMD EPYC).", "r²SCAN+SOC single point with band energies (80 atoms, 18 k-points, with a search for the band edges over many further k-points): 52 s on 16 vCPUs (AMD EPYC).", "Together these used 59 vCPU-minutes.", "Of these, the runs added for a study of the band edges with spin–orbit coupling (methods run: r²SCAN, r²SCAN+SOC) used 36 vCPU-minutes.", "A calculation may also rest on runs that weren't added for it."]}}